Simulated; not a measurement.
{"formula": "Rb2ZnSnSe4", "space_group": "I-42m", "property": "refractive index and optical absorption", "method": {"name": "r²SCAN+rVV10 by independent particles, moved to HSE06's gap, without excitons, local fields, phonons or spin–orbit coupling", "program": "dft", "known_error": "In our tests on 54 crystals with direct gaps over 1.2 eV, it missed the refractive index measured below the gap by 3% on average, while Abbe numbers were about a quarter too high, and absorption near the edge was often only half the measured."}, "notes": ["The onsets share the error of HSE06's gap. In our tests on 150 semiconductors to which it gave 1 to 4 eV, HSE06 missed the measured gap by 0.3 eV on average, and was up to about 1 eV too narrow in ionic ones.", "The remaining notes are on the crystal's structure and ground state.", "The gap in r²SCAN+rVV10 is typically 20 to 30% too narrow, by our tests.", "With spin–orbit coupling a gap in r²SCAN+rVV10 is usually too narrow, so it needn't be nearer the real one than the gap without."], "caution": "Some of these results are doubtful; see the notes after them.", "structure": {"cell": {"a": 8.242, "c": 6.748}, "sites": [["Rb", "4c", 0, 0.5, 0], ["Zn", "2a", 0, 0, 0], ["Sn", "2b", 0, 0, 0.5], ["Se", "8i", 0.1621, 0.1621, 0.2464]], "relaxed_in": "r²SCAN+rVV10", "starting_structure": "a calculated one, made by putting other elements into a structure from the Materials Project or the Crystallography Open Database and relaxing it with the learned potential PET-OMat"}, "values": {"refractive_index_at_long_wavelengths": 2.32, "electronic_permittivity": 5.37, "refractive_index_at_589_nm": 2.48, "refractive_index_at_589_nm_by_polarisation": {"across c": 2.38, "along c": 2.67}, "birefringence_at_long_wavelengths": 0.239, "birefringence_at_589_nm": 0.287, "abbe_number": 9.1, "onset_of_direct_absorption_at_1_per_μm_eV": 2.83, "onset_above_band_gap_eV": 0.07, "onset_of_direct_absorption_at_10_per_μm_eV": 3.2, "direct_absorption_at_589_nm_per_μm": 0, "efficiency_of_an_ideal_solar_cell_0.5_μm_thick_by_direct_absorption_percent": 6.4}, "ground_state": {"method": "r²SCAN+rVV10", "program": "dft", "energy_above_hull_meV_per_atom": 0, "magnetic_order": "none"}, "notes_on_the_results": {"notes": ["Every transition is moved up by 0.53 eV, which makes the least direct gap 2.79 eV, as in HSE06. The band gap in HSE06 is 2.76 eV, and without phonons nothing is absorbed between the two.", "The transition across r²SCAN+rVV10's least direct gap, at Γ, is allowed: its Kane energy 2|p|²/m is 3.68 eV, as a mean over polarisations (5.5 across c and 0.00 along c). That is summed over the 2 transitions within about 0.03 eV of the lowest.", "Some polarisation reaches 1 per μm at 2.81 eV, and at 3.18 eV all of them do, a spread of 0.37 eV. By axis, it is first reached at 2.81 eV across c and 3.18 eV along c.", "Up to 10 eV, the mean ε₂, smoothed by 0.1 eV, has peaks of 4.7 at 3.5 eV, 4.0 at 4.0 eV, 10 at 5.3 eV and 8.2 at 7.0 eV.", "Sunlight (AM1.5G) offers 3.5 mA/cm² above the band gap of 2.76 eV, of which a film 500 nm thick on a mirror, with no reflection at its front, absorbs 2.8. With only the radiative loss of a perfect absorber with that gap, a film's efficiency would be 6.4%.", "Spin–orbit coupling, which is left out, narrows the least direct gap by 0.14 eV, and may move the onsets by as much. The Abbe number would be lower, with the edge so near to blue light."]}, "run_times": {"this_property": ["HSE06 single point with band energies (8 atoms, 45 k-points, bands at 6 k-points): 25 s on 16 vCPUs (Intel Xeon).", "r²SCAN+rVV10 single point with independent-particle optics (8 atoms, 5×5×5 k-mesh, 96 bands, k·p interpolation between the k-points): 91 s on 4 vCPUs (Intel Xeon).", "r²SCAN+rVV10 single point with independent-particle optics (8 atoms, 5×5×5 k-mesh, 1 k-point for the optics, 16 empty bands): 52 s on 4 vCPUs (Intel Xeon).", "Together these used 16 vCPU-minutes."]}}